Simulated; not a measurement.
{"formula": "KEuGe2O6", "space_group": "C2/c", "property": "orbital make-up of the electronic states", "method": {"name": "r²SCAN, with Löwdin's projections of the states", "program": "our DFT code", "known_error": "In our tests on 61 crystals, our DFT code and VASP agreed within 0.05 eV on a centre and 1 point on a share nine times in ten, but another choice of orbitals often changes a share by 10 to 60% of itself, and typically moves a centre by 0.1 eV, or by 0.3 for an early metal's d and 0.7 for a metal's p."}, "notes": ["Our DFT code projects the states on free atoms' orbitals, made orthogonal by Löwdin's method, and our own script averages over energy, so counts and shares are approximate.", "A shell's centre is the mean energy of the middle 80% of its filled states, over all its element's atoms, and its marks are the means around their 10% and 90% points. Its count includes its share of the bonds, so a formally empty shell has one too.", "What a shell has below the lowest energy that is counted, as in the 2s bands of N, O and F, is left out, so its count can be short.", "Energies are from the valence-band top, and states are counted down to −12 eV, or −17 for K 3p and Ge 4s. A shell may have gaps between its marks, so its centre is a mean and needn't be a level. Weight in a distant band can pull a mark far out, and the centre too.", "The shares of the highest filled and the lowest empty state are means over any states that are degenerate with them. Those within 0.3 eV can differ, since a flatter band nearby can outweigh that state.", "The rest of the states lies in shells that aren't named, such as most elements' outer s, or in no orbital, as between the atoms. Most metals' empty p shells aren't projected on, so their neighbours' counts and shares take in part of that weight.", "The d shell of Eu is wide enough to take in part of the neighbours' states, so its weight in the filled states can be too high.", "These states are calculated without spin–orbit coupling, which would split Eu 4f.", "The remaining notes are on the crystal's structure and ground state.", "r²SCAN puts Eu's filled 4f levels too high, which narrows the gap of a compound of divalent Eu or closes it, and its volume can be 5% too small. It also binds trivalent Eu too weakly, by about 0.6 eV for each Eu atom beyond its usual error, in our test against measurement.", "Beside the open 4f shell of trivalent Ce, Eu or Yb, the gap in r²SCAN usually opens at the 4f levels, and was 4 to 8 times too narrow in our tests on five oxides.", "r²SCAN can choose the wrong magnetic order, or give one to a crystal that really has none."], "caution": "The crystal's structure or ground state is in some doubt; see the notes after the results.", "structure": {"cell": {"a": 8.672, "b": 10.925, "c": 19.268, "beta": 102.25}, "sites": [["K", "4e", 0, 0.1052, 0.25], ["K", "8f", 0.1828, 0.3951, 0.5743], ["Eu", "4e", 0, 0.6423, 0.25], ["Eu", "8f", 0.1797, 0.2082, 0.0822], ["Ge", "8f", 0.0269, 0.0887, 0.5931], ["Ge", "8f", 0.1136, 0.4194, 0.3928], ["Ge", "8f", 0.2343, 0.3669, 0.2592], ["O", "8f", -0.0031, 0.0664, 0.3976], ["O", "8f", 0.0228, 0.3745, 0.06], ["O", "8f", 0.0742, 0.1546, 0.6808], ["O", "8f", 0.104, 0.326, 0.3162], ["O", "8f", 0.1088, 0.4254, 0.8717], ["O", "8f", 0.1313, 0.1671, 0.9573], ["O", "8f", 0.1948, 0.1176, 0.5553], ["O", "8f", 0.1936, 0.4894, 0.7243], ["O", "8f", 0.2467, 0.2511, 0.7979]], "relaxed_in": "r²SCAN", "starting_structure": "a measured one from the Crystallography Open Database"}, "values": {"filled_shells": {"K 3p": {"electrons_per_atom": 6.0, "centre_eV": -11.55, "lower_mark_eV": -11.7, "upper_mark_eV": -11.3}, "Eu 5d": {"electrons_per_atom": 1.1, "centre_eV": -2.81, "lower_mark_eV": -5.1, "upper_mark_eV": -1.3}, "Eu 4f": {"electrons_per_atom": 6.2, "centre_eV": -0.88, "lower_mark_eV": -1.8, "upper_mark_eV": -0.2}, "Ge 4s": {"electrons_per_atom": 0.6, "centre_eV": -7.25, "lower_mark_eV": -9.0, "upper_mark_eV": -5.2}, "Ge 4p": {"electrons_per_atom": 1.0, "centre_eV": -4.14, "lower_mark_eV": -5.9, "upper_mark_eV": -2.3}, "O 2p": {"electrons_per_atom": 5.0, "centre_eV": -2.4, "lower_mark_eV": -5.5, "upper_mark_eV": -0.9}}, "shares_within_0.3_eV_of_the_valence_band_top_percent": {"Eu 4f": 75, "O 2p": 23, "the rest": 2}, "shares_within_0.3_eV_of_the_conduction_band_bottom_percent": {"Eu 4f": 87, "O 2p": 11, "the rest": 1}, "shares_of_the_highest_filled_state_percent": {"Eu 4f": 67, "O 2p": 31, "the rest": 2}, "shares_of_the_lowest_empty_state_percent": {"Eu 4f": 88, "O 2p": 10, "the rest": 1}, "other_spins_edge_below_the_valence_band_top_eV": 0.64, "other_spins_edge_above_the_conduction_band_bottom_eV": 3.37, "top_and_bottom_have_opposite_spins": false}, "ground_state": {"method": "r²SCAN", "program": "our DFT code", "energy_above_hull_meV_per_atom": 0, "magnetic_order": "ferromagnetic", "kind_of_order_is_decided_in_this_method": false}, "notes_on_the_results": {"notes": ["The highest energy at which K 3p holds most of the states is −11.26 eV, and the next band begins 3.40 eV above that.", "The remaining notes are on the crystal's structure and ground state.", "Its Eu has a moment of about 6 μB, which marks it as trivalent, or nearly so. The real trivalent ion has no moment in its ground state, since its orbital moment, which is left out here, cancels its spin. r²SCAN also puts its one empty majority-spin 4f level at or just above the Fermi level, which closes any real gap or makes it far too narrow.", "The magnetic order is undecided, since the lowest states are too close to rank with confidence.", "The gap depends on the order: in r²SCAN and on the same k-points, another state, with opposed spins and no net moment, has a gap that is 0.08 eV wider."]}, "run_times": {"this_property": ["Our DFT code, r²SCAN single point with density of states (60 atoms, 75 k-points, 243-point k-mesh for the density of states, spin-polarised): 17 min on 16 vCPUs (AMD EPYC)."]}}